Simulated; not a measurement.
{"formula": "La3IrSe2", "space_group": "Fddd", "property": "Bader charges", "method": {"name": "r²SCAN+rVV10, with Bader's analysis of the density", "program": "our DFT code", "known_error": "In our tests on over 100 crystals, our DFT code's and VASP's mean charges of an element differed by 0.01 e in the median, and by about 0.3 e at most, in perchlorates, where our DFT code's match a calculation with all the electrons."}, "notes": ["Sites are numbered by element in the order of the structure's list, and are given only where an element's atoms differ by 0.05 e or more.", "A Bader charge is not an oxidation state: in a salt it's usually smaller, and in an alloy it also counts how the atoms share the space.", "Our own script averages the atoms' charges, and gives any maximum of the density on a bond between two like atoms of a non-metal or metalloid to those atoms.", "Electrons between the atoms, as in an electride, count as an atom's unless the density has a maximum there.", "The values leave out spin–orbit coupling."], "structure": {"origin_choice": 2, "cell": {"a": 8.614, "b": 12.412, "c": 25.272}, "sites": [["La", "16e", 0.347, 0.125, 0.125], ["La", "32h", 0.1104, 0.3707, 0.2137], ["Ir", "16g", 0.125, 0.125, 0.0409], ["Se", "16g", 0.125, 0.125, 0.378], ["Se", "16g", 0.125, 0.125, 0.5456]], "relaxed_in": "r²SCAN+rVV10", "starting_structure": "a calculated one from the Alexandria database"}, "values": {"mean_charges_e": {"La": 1.57, "Ir": -1.99, "Se": -1.37}, "charges_of_unlike_sites_e": {"La1": 1.54, "La2": 1.59}, "mean_basin_volumes_Å3": {"La": 22.6, "Ir": 33.9, "Se": 33.5}}, "ground_state": {"method": "r²SCAN+rVV10", "program": "our DFT code", "energy_above_hull_meV_per_atom": 6, "magnetic_order": "none"}, "run_times": {"this_property": ["Our DFT code, r²SCAN+rVV10 single point with Bader charges (24 atoms, 135 k-points): 58 s on 16 vCPUs (AMD EPYC)."]}}